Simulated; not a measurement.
{"material": "amorphous Ti₅₀Al₃₀Hf₂₀ oxide", "nominal_atomic_percent": {"Al": 10.53, "Hf": 7.02, "O": 64.91, "Ti": 17.54}, "how_its_cells_were_made": "The learned potential PET-MAD-S 1.6 cooled 6 melts of about 98 atoms (starting temperature 3400 to 3800 K) at 74 to 84 K/ps, with its pressure corrected to DFT's, to 45% of their starting temperature, and then to 300 K in a few ps. VASP, in r²SCAN+rVV10 without spin, then relaxed each glass's atoms and volume at 0 K. Springs kept the hot anions from pairing. So fast a quench leaves more disorder than a real glass has, and the composition may really crystallise or unmix.", "cell": "Number 4 of 6. One cell's values scatter about the glass's.", "atoms_in_the_cell": {"Al": 10, "Hf": 7, "O": 63, "Ti": 17}, "structure": {"method": "A learned potential's quench, last relaxed in r²SCAN+rVV10 by our DFT code.", "cubic_cell_side_angstrom": 10.262, "positions_angstrom": {"Al": [[1.27, 5.19, 9.68], [6.73, 9.63, 1.84], [0.05, 5.05, 6.68], [6.23, 4.9, 9.94], [4.59, 1.01, 0.75], [2.53, 9.88, 5.83], [5.06, 3.03, 6.54], [7.45, 7.2, 9.83], [4.96, 8.08, 0.32], [0.52, 7.94, 0.32]], "Hf": [[8.13, 4.15, 4.21], [0.57, 2.2, 4.58], [2.12, 2.89, 7.37], [0.84, 4.61, 2.33], [3.26, 5.91, 5.33], [5.24, 7.85, 7.61], [5.5, 0.23, 5.32]], "O": [[0.6, 6.77, 1.72], [4.96, 4.65, 0.94], [4.68, 7.17, 1.84], [0.86, 3.66, 5.97], [0.62, 9.68, 0.26], [7.78, 5.35, 8.96], [8.88, 0.12, 7.26], [3.85, 1.91, 7.61], [8.26, 0.32, 2.33], [1.41, 6.97, 9.32], [2.59, 4.08, 9.04], [4.06, 8.62, 9.17], [9.35, 2.08, 0.32], [8.19, 2.74, 8.07], [3.63, 4.12, 6.18], [0.99, 1.75, 8.59], [6.04, 6.26, 6.52], [1.94, 1.33, 5.85], [2.36, 5.1, 1.0], [7.37, 7.99, 8.23], [10.01, 7.78, 7.37], [2.0, 9.47, 7.6], [4.23, 9.71, 6.75], [1.75, 8.36, 5.23], [4.8, 2.12, 4.94], [5.39, 0.45, 9.18], [6.35, 8.74, 6.1], [7.5, 8.07, 2.77], [9.06, 7.49, 0.25], [8.43, 8.16, 5.11], [1.63, 2.69, 1.01], [5.92, 9.44, 3.58], [4.72, 2.59, 10.0], [6.66, 8.6, 0.41], [5.76, 3.91, 8.17], [8.99, 2.62, 5.36], [9.72, 3.09, 3.01], [2.35, 8.58, 2.53], [7.17, 5.96, 1.16], [4.36, 4.75, 3.61], [6.82, 5.86, 3.86], [6.63, 3.76, 5.77], [7.05, 3.23, 2.81], [2.03, 3.25, 3.57], [5.61, 6.64, 9.45], [6.23, 1.52, 7.01], [4.62, 9.6, 1.46], [3.63, 10.07, 4.36], [4.59, 7.37, 4.4], [8.7, 5.27, 6.08], [1.82, 5.94, 3.83], [0.03, 0.29, 4.3], [10.09, 4.66, 0.49], [7.53, 0.55, 4.99], [2.95, 0.75, 10.14], [6.4, 1.08, 1.14], [3.51, 7.07, 7.0], [1.44, 6.06, 6.45], [0.12, 4.54, 8.36], [7.21, 3.32, 0.09], [9.36, 5.52, 3.23], [4.03, 2.2, 2.06], [9.81, 8.36, 3.01]], "Ti": [[4.05, 8.75, 3.11], [0.93, 1.19, 0.02], [3.59, 0.12, 8.52], [8.08, 1.57, 6.56], [7.87, 2.11, 1.63], [5.53, 5.65, 2.36], [8.48, 8.63, 6.95], [8.81, 9.74, 3.9], [6.64, 7.64, 4.47], [1.19, 7.7, 3.55], [1.59, 7.66, 7.5], [8.82, 6.87, 2.06], [9.0, 3.67, 9.52], [3.85, 3.0, 3.65], [7.12, 4.98, 7.1], [3.24, 3.55, 0.49], [6.16, 2.13, 8.98]]}}, "density": {"method": "The volume that VASP's r²SCAN+rVV10 gave after the learned potential's quench.", "known_error": "It was 4% from the measured density (root mean square) in 45 oxide glasses and dense films.", "g_per_cm3": 5.13}, "thermal_conductivity": {"method": "Calculated by the harmonic theory of Allen and Feldman, in r²SCAN+rVV10 without spin, by our plane-wave PAW DFT code. That relaxed the cell's atoms again at its volume, to 0.003 eV/Å, and found its force constants by perturbation theory, at 500 eV and Γ. They were interpolated to 4×4×4 wavevectors, with the long-ranged forces of the Born charges. A mode's diffusivity sums its couplings to the others by the heat flux, and we gave that sum's delta function a Gaussian's standard deviation of 1.3 meV, which is four spacings of the lower half of the modes. The modes have Bose–Einstein statistics, and the structure is frozen at every temperature. Anharmonicity, the long free paths of sound waves, any electrons' heat and a film's interfaces are left out.", "known_error": "It usually reads low, and it failed its check on films. For about 55 bulk oxide glasses at room temperature, it gave a median 0.8 of the measured value, and 0.65 to 1.1 for eight in ten. About a quarter of those were measured as diffusivities, which we multiplied by our own heat capacities. For 19 oxide and nitride films the median was 0.8 too, but that range was 0.5 to 1.6, and it predicted the changes between one laboratory's films no better than assuming none. In–Zn and In–Ga–Zn oxides read 0.45 to 0.75, and no oxide of Hf or Zr could be checked. Other temperatures are nearly unchecked, and the cold values can be much lower still, as Si₃N₄'s was at 100 K.", "at_300_k_w_per_m_k": 1.1, "along_x_y_and_z_at_300_k_w_per_m_k": [1.05, 1.13, 1.12], "by_temperature_w_per_m_k": {"100 K": 0.45, "150 K": 0.685, "200 K": 0.867, "250 K": 1.0, "300 K": 1.1, "400 K": 1.23, "500 K": 1.3, "600 K": 1.34}}, "dielectric_response": {"method": "Perturbation theory in r²SCAN+rVV10 by our DFT code, on a shifted 2×2×2 mesh, with the ions' part from the harmonic modes at Γ. One soft mode can dominate that part in a cell.", "known_error": "These weren't themselves checked against measurements. In 356 oxide cells both constants were a median 2% above those of a method in VASP, whose static constant erred by about 25% against measured oxides. That one was 1.6 to 1.8 times too high for five of nine films with much La or Zr, and only 0.4 to 0.6 of the four highest measured constants, those of Nb₂O₅, SrTa₂O₆, LaLuO₃ and a bismuth borate.", "electronic_dielectric_constant": 4.63, "static_dielectric_constant": 22.3, "mean_born_charges_e": {"Al": 3.16, "Hf": 5.2, "O": -2.41, "Ti": 4.93}}, "run_times": ["r²SCAN+rVV10 relaxation, perturbation theory with a field and Allen–Feldman sums in our DFT code (97 atoms): 521 s on 16 vCPUs (AMD EPYC)."]}